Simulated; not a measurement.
{"series": "CHCHCHCHCCH* + O* → CHCCHCHCCH* + OH*, on the clean faces of conductors", "what_changes": "the face", "about": "These values are gathered from the members' own records, and the series may have further members that aren't given here. A pair of members is compared in the methods that have both. The methods disagree on it if two put it in opposite orders, each by more than any stated margin, and it's otherwise too close to tell if one is within that margin. Signs are counted likewise. A percentage is null where the mean size is within the margin. Agreement between methods doesn't show that they're right.", "quantities": [{"quantity": "the reaction's energy, in eV", "methods_and_checks": ["Plane-wave PAW DFT. rev-vdW-DF2 made the structures and vibrations, from starts that learned potentials proposed, and r²SCAN+rVV10, optB88-vdW and RPBE are single points on those structures. optB88-vdW is close kin to rev-vdW-DF2, so their agreement shows little, and RPBE has no dispersion, so it binds large fragments too weakly. A star marks what is adsorbed. Each fragment is alone in its cell on a clean face, where a film that grows is crowded and rough. Energies are electronic, with no zero-point energy unless they say so. Against 9 binding energies of H, O and small molecules on Ru, Rh and Ir, derived from measurements, the mean absolute error was 0.33 eV (29% of the mean size) in rev-vdW-DF2, 0.49 (43%) in r²SCAN+rVV10, 0.33 (29%) in optB88-vdW and 0.29 (25%) in RPBE. In rev-vdW-DF2, all of them were too strong. RPBE's error is mostly that of NH₃ and two alkanes, which it binds too weakly or not at all. In rev-vdW-DF2, 7 differences between them of over 0.2 eV (0.61 on average) were 25% off, and 100% had the right sign. So rev-vdW-DF2 missed our pass mark (0.2 eV and 25%, with differences under 50% off and 85% right in sign). Trends between faces are barely tested. No measured case had a halogen, a precursor or a large ligand, or was on Mo or a compound."], "members": [{"member": "Mo(111)", "rev-vdW-DF2": -0.44, "r²SCAN+rVV10": -0.49, "optB88-vdW": -0.3, "RPBE": -0.41}, {"member": "W(110)", "rev-vdW-DF2": 0.19, "r²SCAN+rVV10": 0.17, "optB88-vdW": 0.14, "RPBE": 0.07}], "agreement": {"margin": 0.05, "all methods but RPBE": {"on_each_member's_sign": {"agree": 2, "disagree": 0}, "on_each_pair's_order": {"agree": 1, "disagree": 0}}, "all methods": {"on_each_member's_sign": {"agree": 2, "disagree": 0}, "on_each_pair's_order": {"agree": 1, "disagree": 0}}, "r²SCAN+rVV10 against rev-vdW-DF2": {"on_each_member's_sign": {"agree": 2, "disagree": 0}, "on_each_pair's_order": {"agree": 1, "disagree": 0}, "mean_difference": -0.035, "mean_absolute_difference_as_percent_of_the_mean_size": 11.1, "mean_absolute_difference_in_changes_between_members_as_percent_of_their_mean_size": 4.8}, "optB88-vdW against rev-vdW-DF2": {"on_each_member's_sign": {"agree": 2, "disagree": 0}, "on_each_pair's_order": {"agree": 1, "disagree": 0}, "mean_difference": 0.045, "mean_absolute_difference_as_percent_of_the_mean_size": 30.2, "mean_absolute_difference_in_changes_between_members_as_percent_of_their_mean_size": 30.2}, "RPBE against rev-vdW-DF2": {"on_each_member's_sign": {"agree": 2, "disagree": 0}, "on_each_pair's_order": {"agree": 1, "disagree": 0}, "mean_difference": -0.045, "mean_absolute_difference_as_percent_of_the_mean_size": 23.8, "mean_absolute_difference_in_changes_between_members_as_percent_of_their_mean_size": 23.8}}}, {"quantity": "the barrier, as the rise from the reactants to the highest of them, the top and the products, in eV", "methods_and_checks": ["Plane-wave PAW DFT. rev-vdW-DF2 made the structures and vibrations, from starts that learned potentials proposed, and r²SCAN+rVV10, optB88-vdW and RPBE are single points on those structures. optB88-vdW is close kin to rev-vdW-DF2, so their agreement shows little, and RPBE has no dispersion, so it binds large fragments too weakly. A star marks what is adsorbed. Each fragment is alone in its cell on a clean face, where a film that grows is crowded and rough. Energies are electronic, with no zero-point energy unless they say so. Against 15 barriers of small molecules on Ru, Rh, Ir and NiAl, derived from measurements (three are those of functionals that match molecular beams, one of them RPBE), the mean absolute error was 0.41 eV (46% of the mean size) in rev-vdW-DF2, 0.50 (55%) in r²SCAN+rVV10, 0.35 (39%) in optB88-vdW and 0.16 (18%) in RPBE. On average rev-vdW-DF2 put the 7 from the gas 0.56 eV (77%) too low, the 5 splittings on the surface 0.29 eV (31%) too low and the 3 recombinations 0.28 eV (22%) too high. In rev-vdW-DF2, 29 differences between them of over 0.2 eV (0.87 on average) were 58% off, and 86% had the right sign. So rev-vdW-DF2 missed our pass mark (0.2 eV and 25%, with differences under 50% off and 85% right in sign). RPBE met it. Trends between faces are barely tested. No measured case had a halogen, a precursor or a large ligand, or was on Mo or a silicide."], "members": [{"member": "Mo(111)", "rev-vdW-DF2": 1.3, "r²SCAN+rVV10": 1.35, "optB88-vdW": 1.43, "RPBE": 1.32}, {"member": "W(110)", "rev-vdW-DF2": 1.71, "r²SCAN+rVV10": 1.85, "optB88-vdW": 1.73, "RPBE": 1.74}], "agreement": {"margin": 0.05, "all methods but RPBE": {"on_each_member's_sign": {"agree": 2, "disagree": 0}, "on_each_pair's_order": {"agree": 1, "disagree": 0}}, "all methods": {"on_each_member's_sign": {"agree": 2, "disagree": 0}, "on_each_pair's_order": {"agree": 1, "disagree": 0}}, "r²SCAN+rVV10 against rev-vdW-DF2": {"on_each_member's_sign": {"agree": 2, "disagree": 0}, "on_each_pair's_order": {"agree": 1, "disagree": 0}, "mean_difference": 0.095, "mean_absolute_difference_as_percent_of_the_mean_size": 6.3, "mean_absolute_difference_in_changes_between_members_as_percent_of_their_mean_size": 22.0}, "optB88-vdW against rev-vdW-DF2": {"on_each_member's_sign": {"agree": 2, "disagree": 0}, "on_each_pair's_order": {"agree": 1, "disagree": 0}, "mean_difference": 0.075, "mean_absolute_difference_as_percent_of_the_mean_size": 5.0, "mean_absolute_difference_in_changes_between_members_as_percent_of_their_mean_size": 26.8}, "RPBE against rev-vdW-DF2": {"on_each_member's_sign": {"agree": 2, "disagree": 0}, "on_each_pair's_order": {"agree": 1, "disagree": 0}, "mean_difference": 0.025, "mean_absolute_difference_as_percent_of_the_mean_size": 1.7, "mean_absolute_difference_in_changes_between_members_as_percent_of_their_mean_size": 2.4}}}]}